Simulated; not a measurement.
{"formula": "K4VP2S9", "space_group": "Pna2_1", "property": "band gap", "method": {"name": "HSE06, without phonons or spin–orbit coupling", "program": "dft", "known_error": "In our tests on 44 magnetic insulators of 3d metals, HSE06 missed the measured gap, mostly an edge of absorption, by 0.7 eV on average, and was usually too wide."}, "notes": ["Whether the gap is direct is left open, since the calculated cell is nearly 2 copies of a smaller one, whose bands it folds together.", "HSE06 can open a false gap in a magnetic chalcogenide, pnictide or intermetallic compound of V, Cr, Fe, Co or Ni that is really a metal, or make a real gap far too wide: in one of our tests three times the measured one.", "The remaining notes are on the crystal's structure and ground state.", "r²SCAN+rVV10 can choose the wrong magnetic order, or give one to a crystal that really has none."], "caution": "The crystal's structure or ground state is in some doubt; see the notes after the results.", "values": {"band_gap_eV": 2.31, "gap_type": null, "least_direct_gap_eV": null}, "structure": {"cell": {"a": 19.195, "b": 6.734, "c": 12.745}, "sites": [["K", "4a", 0.0345, 0.2437, 0], ["K", "4a", 0.0678, 0.7502, 0.2003], ["K", "4a", 0.182, 0.7448, 0.6495], ["K", "4a", 0.2158, 0.2502, 0.8503], ["V", "4a", 0.125, 0.141, 0.425], ["P", "4a", 0.019, 0.7489, 0.825], ["P", "4a", 0.2308, 0.7481, 0.0252], ["S", "4a", 0.014, 0.2481, 0.4824], ["S", "4a", 0.0669, 0.4966, 0.7852], ["S", "4a", 0.0696, 0.996, 0.7827], ["S", "4a", 0.0814, 0.2484, 0.2614], ["S", "4a", 0.1248, 0.8272, 0.425], ["S", "4a", 0.1687, 0.2467, 0.5889], ["S", "4a", 0.1808, 0.4998, 0.0671], ["S", "4a", 0.1825, 0.9994, 0.0656], ["S", "4a", 0.2362, 0.2464, 0.3678]], "relaxed_in": "r²SCAN+rVV10", "starting_structure": "a measured one from the Crystallography Open Database"}, "ground_state": {"method": "r²SCAN+rVV10", "program": "dft", "energy_above_hull_meV_per_atom": 0, "band_gap_eV": 1.46, "magnetic_order": "ferromagnetic", "kind_of_order_is_decided_in_this_method": false}, "notes_on_the_results": {"notes": ["The remaining notes are on the crystal's structure and ground state.", "The magnetic order is undecided, since the lowest states are too close to rank with confidence."]}, "run_times": {"this_property": ["HSE06 single point with band energies (64 atoms, 4 k-points, bands at 2 k-points, spin-polarised): 2.2 min on 32 vCPUs (AMD EPYC)."]}}